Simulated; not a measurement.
{"fragment": "AlCpCl", "formula": "AlC5H5Cl", "abbreviations": {"Cp": "cyclopentadienyl, C5H5"}, "face": "Al₃Sc(111)", "about": "Part of a network of reactions for the thermal atomic layer deposition of Al3Sc on itself. The slab was cut from the crystal at rev-vdW-DF2's lattice (a = 4.094 Å), and is 7.3 Å thick, with its lowest 50% of atoms held and Al and Sc outermost. In rev-vdW-DF2 it had the lowest surface energy of 9 endings of 5 low-index faces that aren't polar, each in its smallest cell, at chemical potentials midway between those of the film's equilibria with its two neighbouring solids. In rev-vdW-DF2's tests of this slab with Cl, CO and an adatom, a finer k-mesh than the energies' moved an energy of adsorption by up to 0.03 eV (2.3%), a wider cell (where the site was the same) by 0.04 eV (2.8%), and more held layers by 0.11 eV (7.6%), where the percentages are of those energies' mean size.", "method": "Plane-wave PAW DFT. rev-vdW-DF2 made the structures and vibrations, from starts that learned potentials proposed, and r²SCAN+rVV10, optB88-vdW and RPBE are single points on those structures. optB88-vdW is close kin to rev-vdW-DF2, so their agreement shows little, and RPBE has no dispersion, so it binds large fragments too weakly. A star marks what is adsorbed. Each fragment is alone in its cell on a clean face, where a film that grows is crowded and rough. Energies are electronic, with no zero-point energy unless they say so. The slab is Al48Sc16, with its lowest 32 atoms held, in a cell of 1.16 nm² by 25 Å, with a dipole correction. Its k-mesh is 2×2 shifted for structures and 3×3 shifted for energies, which are extrapolated from a Gaussian smearing of 0.2 eV. Each energy had a search for lower electronic states. rev-vdW-DF2's also tested for a magnet, and the other methods have spin only where it found one. Free molecules and solids were relaxed in rev-vdW-DF2 too, in cells and meshes of their own, and each method has one cutoff for them and the slab. Atoms count as bonded within 1.22 times the sum of their covalent radii plus 0.1 Å, and hollows of different stacking aren't told apart. Wavenumbers are with the slab held still, so by the reduced mass the stretch of a bond to one of its atoms is too low, by up to about half where that atom is much the lighter.", "search": "The learned potential PET-MAD relaxed 112 starts, which were made by docking it at random sites. It then tried 96 changes to the lowest. Another learned potential relaxed 144 more starts. DFT relaxed 5 of the proposed structures.", "known_errors": ["Against 9 binding energies of H, O and small molecules on Ru, Rh and Ir, derived from measurements, the mean absolute error was 0.33 eV (29% of the mean size) in rev-vdW-DF2, 0.49 (43%) in r²SCAN+rVV10, 0.33 (29%) in optB88-vdW and 0.29 (25%) in RPBE. In rev-vdW-DF2, all of them were too strong. RPBE's error is mostly that of NH₃ and two alkanes, which it binds too weakly or not at all. In rev-vdW-DF2, 7 differences between them of over 0.2 eV (0.61 on average) were 25% off, and 100% had the right sign. So rev-vdW-DF2 missed our pass mark (0.2 eV and 25%, with differences under 50% off and 85% right in sign). Trends between faces are barely tested. No measured case had a halogen, a precursor or a large ligand, or was on Mo or a compound.", "In all 26 whole reactions that were checked against tabulated enthalpies (of metal halides, carbonyls and RuO₄), all four methods put the way from the gaseous precursor to the film too far uphill, by a mean 1.6 to 1.9 eV a molecule (47% to 57% of the mean size). Their spread doesn't show this error, and how it's shared among the steps is unknown.", "A random 75 early fragments were searched again, about three times as hard and from another seed. In rev-vdW-DF2 that found a state over 0.1 eV lower (3% of a mean formation energy) in 6 of them, by at most 0.8 eV. The larger ones among them had had about 50 to 65 starts on PET-MAD, where later ones have 112."], "first_starts_that_became_something_else_on_PET-MAD": {"Al(Cp)* + Cl*": 23, "AlCl* + (Cp)*": 7}, "formation_energy_eV": {"reaction": "Al(solid) + 5 CH4(g) + HCl(g) → AlCpCl* + 8 H2(g)", "rev-vdW-DF2": 3.34, "r²SCAN+rVV10": 4.02, "optB88-vdW": 3.11, "RPBE": 5.05, "range": "1.94 eV, 50% of their mean size (0.91 eV without RPBE)", "signs": "agree"}, "in_rev-vdW-DF2": {"bonded": "Al to 2 Al and 1 Sc; C to 1 Sc; Cl to 1 Sc", "bonds_to_the_slab_Å": {"Al1–Al(s)": [2.57, 2.67], "Al1–Sc(s)": [2.98], "C2–Sc(s)": [2.74], "Cl12–Sc(s)": [2.68]}, "own_bonds_Å": {"C2–C4": 1.44, "C4–C6": 1.38, "Al1–C8": 2.07, "C6–C8": 1.47, "C2–C10": 1.39, "C8–C10": 1.45, "Al1–Cl12": 2.28}, "bader_charge_e": -0.67, "bader_charges_e": {"Al1": 0.9, "C2": -0.17, "C4": -0.05, "C6": -0.1, "C8": -0.53, "C10": -0.08, "Cl12": -0.83}, "work_function_eV": {"clean": 4.43, "with_it": 4.23}, "d_band_centre_of_the_bonded_atoms_when_clean_eV": 1.95, "largest_move_of_a_slab_atom_Å": 0.26, "wavenumbers_cm-1": "49 59 64 85 101 116 132 154 187 202 339 408 584 637 713 745 757 812 815 865 887 965 975 1024 1057 1096 1222 1289 1368 1391 1461 3000 3040 3117 3127 3138", "poses_and_their_eV_above_it_on_the_structures_mesh": [["Al to 2 Al and 1 Sc; C to 1 Sc; Cl to 1 Sc", 0.0], ["Al to 2 Al and 1 Sc; C to 1 Sc; Cl to 1 Sc", 0.03], ["Al to 2 Al and 1 Sc; Cl to 1 Sc", 0.14]], "structure_Å": "Al1 0.00 0.00 1.93; C2 -3.34 -0.79 2.71; H3 -4.39 -0.84 2.40; C4 -2.53 -1.91 3.12; H5 -2.83 -2.95 3.05; C6 -1.34 -1.43 3.63; H7 -0.53 -2.03 4.04; C8 -1.34 0.03 3.51; H9 -0.83 0.68 4.23; C10 -2.64 0.38 2.96; H11 -3.01 1.40 2.84; Cl12 1.97 -0.83 2.71; Sc(s) 2.11 -0.94 0.03; Al(s) -0.79 -1.10 -0.25; Al(s) 0.72 1.66 -0.04; Sc(s) -3.62 -0.93 -0.01"}, "doubts": ["Some of these results are doubtful; see the notes after them."], "notes_on_the_results": {"doubts": ["In DFT 1 of its 5 starts didn't stay whole, and the lowest of those became Al(Cp)* + Cl*, so this minimum may be a high and short-lived one, whose energy is no guide to how strongly the face binds it."]}, "run_times": ["a search for a fragment's poses with the learned potential PET-MAD (76 atoms): 964 s on 16 vCPUs (AMD EPYC).", "relaxations with a learned potential, and not DFT (76 atoms): 31 s on one shared H100.", "rev-vdW-DF2 relaxation of a slab, 6 runs (64 to 76 atoms): 17 to 346 s each on 16 vCPUs (AMD EPYC).", "rev-vdW-DF2 single point on a slab, with a search for lower electronic states, 3 runs (64 to 76 atoms): 14 to 216 s each on 16 vCPUs (AMD EPYC).", "r²SCAN+rVV10 single point on a slab, with a search for lower electronic states, 2 runs (64 to 76 atoms): 59 to 114 s each on 16 vCPUs (AMD EPYC).", "optB88-vdW single point on a slab, with a search for lower electronic states, 2 runs (64 to 76 atoms): 23 to 43 s each on 16 vCPUs (AMD EPYC).", "RPBE single point on a slab, with a search for lower electronic states, 2 runs (64 to 76 atoms): 12 to 22 s each on 16 vCPUs (AMD EPYC).", "rev-vdW-DF2 force constants of an adsorbate by finite differences in the DFT code, 2 runs (76 atoms): 450 to 478 s each on 16 vCPUs (AMD EPYC)."]}